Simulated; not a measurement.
{"formula": "Ba4Au2In", "space_group": "Cmmm", "property": "electric field gradients and quadrupole couplings", "method": {"name": "r²SCAN", "program": "dft", "known_error": "These runs use's own PAW data, which differ from the ground state's."}, "notes": ["The gradients are for atoms at rest. Vzz is the tensor's principal value of largest size. A coupling is the size of eQVzz/h, for the isotope's tabulated quadrupole moment Q (Stone, IAEA, INDC(NDS)-0833, 2021). A site's number counts its element's sites in the structure's order.", "Spin–orbit coupling is left out, which can move the gradients at and beside Au and In. In our tests it moved some heavy elements' by next to nothing, and Bi's in Bi₂Se₃ by over half."], "caution": "Some of these results are doubtful; see the notes after them.", "structure": {"cell": {"a": 8.247, "b": 11.49, "c": 5.696}, "sites": [["Ba", "4e", 0.25, 0.25, 0], ["Ba", "4h", 0.2541, 0, 0.5], ["Au", "4j", 0, 0.249, 0.5], ["In", "2a", 0, 0, 0]], "relaxed_in": "r²SCAN", "starting_structure": "a calculated one from the Alexandria database"}, "values": {"sites": {"Ba1": {"Vzz_1e21_V_per_m2": 8.68, "asymmetry": 0.7, "isotope": "137Ba", "quadrupole_coupling_size_MHz": 49.5, "highest_NQR_line_MHz": 26.7}, "Ba2": {"Vzz_1e21_V_per_m2": -1.36, "asymmetry": 0.81, "isotope": "137Ba", "quadrupole_coupling_size_MHz": 7.78, "highest_NQR_line_MHz": 4.29}, "Au": {"Vzz_1e21_V_per_m2": 3.71, "asymmetry": 0.75, "Vzz_axis": "along a", "isotope": "197Au", "quadrupole_coupling_size_MHz": 49.0, "highest_NQR_line_MHz": 26.7}, "In": {"Vzz_1e21_V_per_m2": 8.76, "asymmetry": 0.21, "isotope": "115In", "quadrupole_coupling_size_MHz": 163, "highest_NQR_line_MHz": 27.1}}}, "ground_state": {"method": "r²SCAN", "program": "dft", "energy_above_hull_meV_per_atom": 60, "magnetic_order": "none"}, "notes_on_the_results": {"notes": ["At Au, a coarser mesh of k-points changes the gradient by 11%.", "By Löwdin's projections in the DFT code, Au's d orbitals hold 9.73 electrons, and dxy + dx²−y² − (dxz + dyz)/2 − dz² is 0.00, with z along the axis of Vzz. These counts move charge from anions to cations, so they compare only between sites with like neighbours, and to about 0.03 electron. A positive imbalance makes Vzz more positive, but uneven p orbitals, which aren't counted, often outweigh it.", "The gradient at Au is less sure than the known error says. Those of linear gold(I) were 11 to 38% too small, and those of square-planar gold(III) up to 1.9 mm/s off, most of all where the measured one is near zero.", "At Ba1, Ba2 and In, a coarser mesh of k-points may change the gradient by up to a quarter, or by 0.04 × 10²¹ V/m² where it is small.", "Where the asymmetry is near 1, Vzz's sign and axis say little."]}, "run_times": {"this_property": ["r²SCAN single point with electric field gradients (7 atoms, 1,536 k-points): 87 s on 4 vCPUs (Intel Xeon).", "r²SCAN single point with electric field gradients on a coarser k-mesh as a check (7 atoms, 672 k-points): 44 s on 4 vCPUs (Intel Xeon).", "r²SCAN single point (7 atoms, 360 k-points): 54 s on 4 vCPUs (Intel Xeon).", "Together these used 12 vCPU-minutes."]}}